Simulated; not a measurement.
{"formula": "AgSb(PO4)2", "space_group": "P-3", "property": "elastic stiffness", "method": {"name": "r²SCAN, from the stresses under strains of about 1% with the atoms relaxed, at 0 K", "program": "dft", "known_error": "In our tests of r²SCAN on semiconductors and insulators without moments, the bulk modulus was typically 6% from the measured one (167 crystals), and the shear modulus 4%, mostly too high (57)."}, "notes": ["The constants are the independent ones, in Voigt's notation, with x along a and y in the plane of a and b.", "The first three moduli are a polycrystal's, as Hill's means of Reuss's and Voigt's bounds, and they give the sound speeds and the Debye temperature. The hydrostatic bulk modulus is a single crystal's, in the limit of zero pressure. The minimum conductivity is Cahill's estimate of what vibrations alone would carry in the same solid fully disordered, at high temperature, and isn't the crystal's.", "An elastically stable crystal can still have unstable vibrations.", "The values leave out spin–orbit coupling.", "The remaining notes are on the crystal's structure and ground state.", "r²SCAN puts Cu's and Ag's filled d levels too high, so such a compound's gap is typically 0.8 to 1.5 eV too narrow, and can close.", "With spin–orbit coupling a gap in r²SCAN is usually too narrow, so it needn't be nearer the real one than the gap without."], "caution": "Some of these results are doubtful; see the notes after them.", "values": {"bulk_modulus_GPa": 39.9, "shear_modulus_GPa": 27.2, "young_modulus_GPa": 66.6, "poisson_ratio": 0.22, "elastically_stable": true, "elastic_constants_GPa": {"C11": 126, "C12": 14.3, "C13": 23.0, "C33": 37.8, "C44": 20.2, "C14": 17.7, "C15": 0.3}, "density_g_per_cm3": 4.6, "hydrostatic_bulk_modulus_GPa": 34.3, "bulk_modulus_bounds_GPa": [34.3, 45.6], "shear_modulus_bounds_GPa": [19.9, 34.5], "universal_anisotropy_index": 4.0, "bulk_over_shear_modulus": 1.47, "young_moduli_along_x_y_z_GPa": [93.8, 93.8, 30.3], "linear_compressibilities_along_x_y_z_per_TPa": [3.49, 3.49, 22.2], "longitudinal_sound_speed_km_per_s": 4.07, "transverse_sound_speed_km_per_s": 2.43, "mean_sound_speed_km_per_s": 2.69, "debye_temperature_K": 344, "minimum_lattice_thermal_conductivity_W_per_m_K": 0.92}, "structure": {"cell": {"a": 4.737, "c": 7.79}, "sites": [["Ag", "1a", 0, 0, 0], ["Sb", "1b", 0, 0, 0.5], ["P", "2d", "1/3", "2/3", 0.2721], ["O", "2d", "1/3", "2/3", 0.0821], ["O", "6g", 0.0422, 0.3488, 0.348]], "relaxed_in": "r²SCAN", "starting_structure": "a calculated one from the Alexandria database"}, "ground_state": {"method": "r²SCAN", "program": "dft", "energy_above_hull_meV_per_atom": 28, "magnetic_order": "none"}, "notes_on_the_results": {"notes": ["The crystal is so anisotropic that its polycrystal's shear modulus, and what follows from that, is only a rough guide."]}, "run_times": {"this_property": ["r²SCAN relaxation in a fixed cell for the elastic constants, 5 runs (12 atoms, 150 k-points): from 6 s (1 step) to 20 s (6 steps) on 16 vCPUs (AMD EPYC), summing to 73 s."]}}